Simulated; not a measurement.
{"formula": "TaPt6Al", "space_group": "P4/mmm", "property": "Bader charges", "method": {"name": "r²SCAN, with Bader's analysis of the density", "program": "our DFT code", "known_error": "In our tests on over 100 crystals, our DFT code's and VASP's mean charges of an element differed by 0.01 e in the median, and by about 0.3 e at most, in perchlorates, where our DFT code's match a calculation with all the electrons."}, "notes": ["Sites are numbered by element in the order of the structure's list, and are given only where an element's atoms differ by 0.05 e or more.", "A Bader charge is not an oxidation state: in a salt it's usually smaller, and in an alloy it also counts how the atoms share the space.", "Our own script averages the atoms' charges, and gives any maximum of the density on a bond between two like atoms of a non-metal or metalloid to those atoms.", "Electrons between the atoms, as in an electride, count as an atom's unless the density has a maximum there.", "The values leave out spin–orbit coupling."], "values": {"mean_charges_e": {"Ta": 1.89, "Pt": -0.66, "Al": 2.07}, "charges_of_unlike_sites_e": {"Pt1": -0.57, "Pt2": -0.78, "Pt3": -0.65}, "mean_basin_volumes_Å3": {"Ta": 11.4, "Pt": 17.4, "Al": 5.8}}, "structure": {"cell": {"a": 3.941, "c": 7.836}, "sites": [["Ta", "1a", 0, 0, 0], ["Pt", "1c", 0.5, 0.5, 0], ["Pt", "1d", 0.5, 0.5, 0.5], ["Pt", "4i", 0, 0.5, 0.2481], ["Al", "1b", 0, 0, 0.5]], "relaxed_in": "r²SCAN", "starting_structure": "a calculated one from the Alexandria database"}, "ground_state": {"method": "r²SCAN", "program": "our DFT code", "energy_above_hull_meV_per_atom": 1, "magnetic_order": "none"}, "run_times": {"this_property": ["Our DFT code, r²SCAN single point with Bader charges (8 atoms, 810 k-points): 18 s on 4 vCPUs (AMD EPYC)."]}}